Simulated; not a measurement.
{"formula": "Li4TeS", "space_group": "P4/mmm", "property": "electric field gradients and quadrupole couplings", "method": {"name": "r²SCAN", "program": "dft", "known_error": "In our tests on 74 crystals, 83 quadrupole couplings of various elements lay typically 10% from the measured ones, and within 25% four times in five, though small ones can be far off."}, "notes": ["The gradients are for atoms at rest. Vzz is the tensor's principal value of largest size. A coupling is the size of eQVzz/h, for the isotope's tabulated quadrupole moment Q (Stone, IAEA, INDC(NDS)-0833, 2021).", "Spin–orbit coupling is left out, which can move the gradients at and beside Te. In our tests it moved some heavy elements' by next to nothing, and Bi's in Bi₂Se₃ by over half.", "The remaining notes are on the crystal's structure and ground state.", "The gap in r²SCAN is typically 20 to 30% too narrow, by our tests.", "With spin–orbit coupling a gap in r²SCAN is usually too narrow, so it needn't be nearer the real one than the gap without."], "values": {"sites": {"Li": {"Vzz_1e21_V_per_m2": -0.043, "asymmetry": 0.73, "Vzz_axis": "at right angles to c", "isotope": "7Li", "quadrupole_coupling_size_MHz": 0.041, "highest_NQR_line_MHz": 0.022}, "Te": {"Vzz_1e21_V_per_m2": 9.21, "asymmetry": 0.0}, "S": {"Vzz_1e21_V_per_m2": -2.01, "asymmetry": 0.0, "isotope": "33S", "quadrupole_coupling_size_MHz": 3.37, "highest_NQR_line_MHz": 1.69}}}, "structure": {"cell": {"a": 4.295, "c": 6.191}, "sites": [["Li", "4i", 0, 0.5, 0.2735], ["Te", "1a", 0, 0, 0], ["S", "1d", 0.5, 0.5, 0.5]], "relaxed_in": "r²SCAN", "starting_structure": "a calculated one from the Alexandria database"}, "ground_state": {"method": "r²SCAN", "program": "dft", "energy_above_hull_meV_per_atom": 45, "magnetic_order": "none"}, "run_times": {"this_property": ["r²SCAN single point with electric field gradients (6 atoms, 360 k-points): 8 s on 4 vCPUs (Intel Xeon)."]}}